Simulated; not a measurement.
{"formula": "RbLiIn2I8", "space_group": "P-3", "property": "relaxed structure and formation energy", "method": {"name": "r²SCAN+rVV10", "program": "our DFT code"}, "notes": ["A learned potential took the relaxation's first steps, and DFT finished it. No distortion of lower symmetry was looked for, except any that an order of spins or orbitals brings, so the crystal may be unstable against one.", "The values with spin–orbit coupling rest on a further run, with no atom moved. All the others leave it out. In our tests on six compounds, our DFT code and VASP differed by 0.01 eV per atom on average in the coupling's effect on the formation energy.", "The hull is built from a list of measured and predicted phases of these elements, in the same method. Most of those were relaxed by a learned potential and then loosely by DFT, which in a few left the potential's cell as it was.", "A label such as I1 counts that element's sites, in the structure's order.", "The formation energy is relative to bcc Rb, bcc Li, fcc In and solid I₂.", "Our list of phases has no other structure of this formula, so none was compared.", "The gap of a halide in r²SCAN+rVV10 is typically 25 to 35% too narrow, by our tests.", "With spin–orbit coupling a gap in r²SCAN+rVV10 is usually too narrow, so it needn't be nearer the real one than the gap without."], "structure": {"cell": {"a": 7.376, "c": 10.416}, "sites": [["Rb", "1a", 0, 0, 0], ["Li", "1b", 0, 0, 0.5], ["In", "2d", "1/3", "2/3", 0.2567], ["I", "2d", "1/3", "2/3", -0.0052], ["I", "6g", 0.0225, 0.3328, 0.669]], "relaxed_in": "r²SCAN+rVV10", "before_relaxation": {"source": "a calculated one from the Alexandria database", "space_group": "P-3", "cell": {"a": 7.617, "c": 10.769}, "sites": [["Rb", "1a", 0, 0, 0], ["Li", "1b", 0, 0, 0.5], ["In", "2d", "1/3", "2/3", 0.2571], ["I", "2d", "1/3", "2/3", 0.0004], ["I", "6g", 0.0085, 0.3192, 0.6713]]}}, "values": {"formation_energy_eV_per_atom": -0.933, "energy_above_hull_meV_per_atom": 8, "cohesive_energy_eV_per_atom": 2.55, "band_gap_eV": 2.79, "gap_is_direct": false, "least_direct_gap_eV": 2.83, "density_g_per_cm3": 4.52, "volume_Å3_per_atom": 40.9, "magnetic_order": "none", "formation_energy_with_spin_orbit_eV_per_atom": -0.922, "band_gap_with_spin_orbit_eV": 2.54, "least_direct_gap_with_spin_orbit_eV": 2.54, "dimensions_of_bonding": 3, "is_polar": false, "nearest_neighbours_Å": {"In–I": 2.73, "Li–I": 2.96, "Rb–I": 4.19}, "neighbours": {"Rb": "12 I (6 at 4.19 and 6 at 4.26 Å) [RbI₁₂ cuboctahedron]", "Li": "6 I at 2.96 Å [LiI₆ octahedron]", "In": "4 I (1 at 2.73 and 3 at 2.74 Å) [InI₄ tetrahedron]", "I1": "1 In at 2.73 Å and 3 Rb at 4.26 Å", "I2": "1 In at 2.74 Å, 1 Li at 2.96 Å and 1 Rb at 4.19 Å"}, "lowest_mixture_of_other_formulas": [{"formula": "LiInI4", "space_group": "P2_1/c", "share_of_atoms": 0.5, "formation_energy_eV_per_atom": -0.865, "structure_is_from": "the Materials Project"}, {"formula": "RbInI4", "space_group": "R3c", "share_of_atoms": 0.5, "formation_energy_eV_per_atom": -1.017, "structure_is_from": "the Materials Project"}], "energy_above_that_mixture_meV_per_atom": 8}, "notes_on_the_results": {"notes": ["Through its 6 I, Li shares corners with 6 In. Through its 4 I, In shares corners with 3 Li. That count leaves out Rb.", "No moments survive from a start with parallel spins.", "The band gap is indirect, from M to Γ. The least direct gap lies at a point near k = (0.33, 0.33, 0.33). Here k is in the reciprocal axes of the conventional cell."], "on_the_method": {"known_error": "On compounds with a large volume per atom in our tests, it missed measured formation enthalpies by 0.06 eV per atom and volumes by 1.7% on average. Its competing phases and elements may have used any of our builds. Put on one zero, their energies agreed within 0.13 meV per atom in nine of ten, but about one magnetic run in fifty ended in another state."}}, "run_times": {"relaxation_and_ground_state": ["The learned potential PET-MAD, first guess at the structure, which DFT may not use (12 atoms): 12 s on 4 vCPUs (AMD EPYC).", "Our DFT code, r²SCAN+rVV10 single point, 2 runs (12 atoms, 18 k-points): 14 s and 24 s (spin-polarised) on 4 vCPUs (Intel Xeon).", "Our DFT code, r²SCAN+rVV10 relaxation, 2 runs (12 atoms): 10 s (81 k-points, 2 steps) and 11 s (18 k-points, 6 steps) on 16 vCPUs (Intel Xeon).", "Our DFT code, r²SCAN+rVV10 single point with band energies, 2 runs (12 atoms, 18 k-points): 11 s (bands at 49 k-points) and 16 s (bands at 44 k-points) on 16 vCPUs (Intel Xeon).", "Our DFT code, r²SCAN+rVV10+SOC single point with band energies, 2 runs (12 atoms, 18 k-points): 13 s (bands at 7 k-points) and 29 s (with a search for the band edges over many further k-points) on 16 vCPUs (Intel Xeon).", "Together these used 27 vCPU-minutes."]}}